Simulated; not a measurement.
{"formula": "K3CdB5O10", "space_group": "P2_1/c", "property": "a calculation that gave no result", "of": "relaxed structure and ground state", "method": {"name": "r²SCAN", "program": "ABINIT 10.8.3", "in_general": "The crystal is relaxed with density functional theory in ABINIT, a plane-wave PAW code, using r²SCAN, a meta-GGA functional, with spin. DFT starts from a learned potential's guess (PET-MAD or PET-OMat) where that lies near the starting structure, and from the starting structure too where the guess goes far. A few collinear magnetic orders are tried wherever a moment survives, and the relaxation keeps the starting symmetry unless such an order lowers it. All this is at 0 K, for perfectly ordered crystals, without zero-point energy, spin–orbit coupling, a Hubbard U or long-range dispersion forces. ABINIT's PAW files are the JTH set, which was made with PBE."}, "notes": ["Its times may leave out other runs that it had begun."], "structure": {"relaxed_in": null, "starting_structure": "a measured one from the Crystallography Open Database", "before_relaxation": {"space_group": "P2_1/c", "cell": {"a": 7.671, "b": 19.177, "c": 8.287, "beta": 120.98}, "sites": [["K", "4e", 0.1346, 0.0781, 0.1411], ["K", "4e", 0.1557, 0.0655, 0.7015], ["K", "4e", 0.2741, 0.7474, 0.0544], ["Cd", "4e", 0.3726, 0.5973, 0.3479], ["B", "4e", 0.0626, 0.1896, 0.3656], ["B", "4e", 0.309, 0.2165, 0.0004], ["B", "4e", 0.3367, 0.5742, 0.9767], ["B", "4e", 0.3502, 0.5694, 0.6865], ["B", "4e", 0.4313, 0.1584, 0.5632], ["O", "4e", 0.108, 0.2398, 0.8995], ["O", "4e", 0.1278, 0.6717, 0.2573], ["O", "4e", 0.213, 0.1415, 0.4584], ["O", "4e", 0.2631, 0.5475, 0.0768], ["O", "4e", 0.2666, 0.5473, 0.794], ["O", "4e", 0.2968, 0.5353, 0.5273], ["O", "4e", 0.3392, 0.1478, 0.0156], ["O", "4e", 0.4624, 0.2343, 0.5782], ["O", "4e", 0.4744, 0.6282, 0.0375], ["O", "4e", 0.4754, 0.6268, 0.7457]]}}, "notes_on_the_results": {"notes": ["Our own script stopped ABINIT's run of band energies, because its log had been silent for 30 minutes. But ABINIT logs only the first k-point of such a run, so it was probably still working. That is listed as an error, though the stop was ours."]}, "run_times": {"this_calculation": ["The learned potential PET-MAD, first guess at the structure, which DFT may not use (76 atoms): 24 s on 4 vCPUs (Intel Xeon).", "ABINIT, r²SCAN single point, 2 runs (76 atoms): 47 min (20 k-points) and 51 min (9 k-points, spin-polarised, light settings) on 16 vCPUs.", "The learned potential PET-OMat, finite-difference Hessian to precondition DFT's relaxation (76 atoms): 25 s on 4 vCPUs (Intel Xeon).", "ABINIT, r²SCAN relaxation (76 atoms, 9 k-points, 4 steps): 2.7 h on 16 vCPUs (Intel Xeon).", "ABINIT, r²SCAN single point with band energies, unfinished, 2 runs (76 atoms): 49 min (10 k-points) and 63 min (20 k-points) on 16 vCPUs (AMD EPYC).", "Together these used 99 vCPU-hours."]}}